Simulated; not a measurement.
{"formula": "La12InSn3", "space_group": "P4/mmm", "property": "relaxed structure and formation energy", "method": {"name": "r²SCAN", "program": "dft", "known_error": "On alloys and other crystals with few anions or none in our tests, it missed measured formation enthalpies by 0.05 eV per atom and volumes by 1.5% on average. Its competing phases and elements may have used any of our builds. Put on one zero, their energies agreed within 0.13 meV per atom in nine of ten, but about one magnetic run in fifty ended in another state."}, "notes": ["A learned potential took the relaxation's first steps, and DFT finished it. No distortion of lower symmetry was looked for, except any that an order of spins or orbitals brings, so the crystal may be unstable against one.", "The values with spin–orbit coupling rest on a further run, with no atom moved and the spins started along c. All the others leave it out.", "The hull is built from a list of measured and predicted phases of these elements, in the same method. Most of those were relaxed by a learned potential and then loosely by DFT, which in a few left the potential's cell as it was.", "The states at the Fermi level are averaged over about 0.1 eV.", "A label such as La1 counts that element's sites, in the structure's order.", "The formation energy is relative to double hcp La, tetragonal In and grey Sn.", "Our list of phases has no other structure of this formula, so none was compared.", "r²SCAN puts grey tin, the reference for Sn, about 0.1 eV per atom too far below white tin, the metal (against the real difference in Mehl et al., arXiv:2010.07168). So a metal's formation energy can be about 0.1 eV too high for each Sn atom, as our fit to measured intermetallics also finds, with a wide scatter. That changes its energy above the hull only where elemental Sn is a competing phase."], "caution": "Some of these results are doubtful; see the notes after them.", "values": {"formation_energy_eV_per_atom": -0.515, "energy_above_hull_meV_per_atom": 0, "cohesive_energy_eV_per_atom": 4.22, "band_gap_eV": 0.0, "states_at_fermi_level_per_eV_per_atom": 1.16, "unenhanced_sommerfeld_coefficient_mJ_per_K2_per_mol_of_atoms": 2.73, "density_g_per_cm3": 6.86, "volume_Å3_per_atom": 32.36, "magnetic_order": "ferromagnetic", "kind_of_order_is_decided_in_this_method": false, "net_moment_μB_per_formula_unit": 3.41, "formation_energy_with_spin_orbit_eV_per_atom": -0.514, "band_gap_with_spin_orbit_eV": 0.0, "dimensions_of_bonding": 3, "is_polar": false, "nearest_neighbours_Å": {"La–Sn": 3.56, "La–La": 3.57, "La–In": 3.58}, "neighbours": {"La1": "4 In at 3.58 Å and 8 La at 3.60 Å [cuboctahedron]", "La2, La3 and La5": "8 La at 3.57 to 3.58 Å and 4 Sn at 3.57 to 3.58 Å [cuboctahedron]", "La4": "2 Sn at 3.56 Å, 8 La (2 at 3.57, 4 at 3.58 and 2 at 3.60 Å) and 2 In at 3.60 Å", "In": "12 La (4 at 3.58 and 8 at 3.60 Å) [cuboctahedron]", "Sn1 and Sn2": "12 La at 3.56 to 3.58 Å [cuboctahedron]"}, "lowest_mixture_of_other_formulas": [{"formula": "La9InSn2", "space_group": "P4/mmm", "share_of_atoms": 0.75, "formation_energy_eV_per_atom": -0.501, "structure_is_from": "Alexandria"}, {"formula": "La3Sn", "space_group": "Pm-3m", "share_of_atoms": 0.25, "formation_energy_eV_per_atom": -0.556, "structure_is_from": "the Materials Project"}], "energy_above_that_mixture_meV_per_atom": 0}, "structure": {"cell": {"a": 5.063, "c": 20.197}, "sites": [["La", "1a", 0, 0, 0], ["La", "1b", 0, 0, 0.5], ["La", "2g", 0, 0, 0.2507], ["La", "4i", 0, 0.5, 0.1265], ["La", "4i", 0, 0.5, 0.3755], ["In", "1c", 0.5, 0.5, 0], ["Sn", "1d", 0.5, 0.5, 0.5], ["Sn", "2h", 0.5, 0.5, 0.2505]], "relaxed_in": "r²SCAN", "before_relaxation": {"source": "a calculated one from the Alexandria database", "space_group": "P4/mmm", "cell": {"a": 5.047, "c": 20.134}, "sites": [["La", "1a", 0, 0, 0], ["La", "1b", 0, 0, 0.5], ["La", "2g", 0, 0, 0.2515], ["La", "4i", 0, 0.5, 0.1273], ["La", "4i", 0, 0.5, 0.3759], ["In", "1c", 0.5, 0.5, 0], ["Sn", "1d", 0.5, 0.5, 0.5], ["Sn", "2h", 0.5, 0.5, 0.2505]]}}, "notes_on_the_results": {"notes": ["The relaxed crystal is itself among the listed phases, one from Alexandria.", "The magnetic order is undecided, since the lowest states are too close to rank with confidence. DFT often gives a metal weak moments that the real one lacks, so this one's may not be real.", "Its states at the Fermi level have no value with spin–orbit coupling, since the ground state and the further runs with it and without it don't all have the same net moment, which may or may not be the coupling's doing."]}, "run_times": {"relaxation_and_ground_state": ["The learned potential PET-MAD, first guess at the structure, which DFT may not use (16 atoms): 14 s on 4 vCPUs (Intel Xeon).", "r²SCAN single point, 10 runs (16 atoms): from 23 s (64 k-points, light settings) to 97 s (64 k-points, spin-polarised, light settings) on 4 vCPUs, summing to 11 min.", "r²SCAN single point, 3 runs (16 atoms): from 32 s (484 k-points) to 86 s (484 k-points, spin-polarised) on 16 vCPUs (AMD EPYC), summing to 2.6 min.", "r²SCAN relaxation, 2 runs (16 atoms, 72 k-points, 4 steps): 15 s and 44 s (spin-polarised) on 16 vCPUs (AMD EPYC).", "r²SCAN single point with band energies (16 atoms, 484 k-points, bands at 62 k-points, spin-polarised): 2.1 min on 16 vCPUs (Intel Xeon).", "r²SCAN single point with density of states, 2 runs (16 atoms, 36 k-points, 288-point k-mesh for the density of states, spin-polarised): 46 to 52 s each on 16 vCPUs (AMD EPYC).", "r²SCAN+SOC single point with density of states (16 atoms, 36 k-points, 288-point k-mesh for the density of states): 3.8 min on 16 vCPUs (AMD EPYC).", "Together these used 3.7 vCPU-hours."]}}